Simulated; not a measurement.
{"formula": "RhPdPtSn", "space_group": "Pmmm", "property": "Mössbauer parameters", "of": {"nucleus": "119Sn"}, "method": {"name": "r²SCAN", "program": "dft", "known_error": "In our tests its isomer shifts missed 27 measured ones by 0.12 mm/s on average, and its splittings were typically a quarter off, and too large for tin(II)."}, "notes": ["The parameters are for atoms at rest. Velocities are for the γ ray of 23.87 keV. The splitting has the sign of eQVzz, for the excited level's tabulated quadrupole moment Q of −132 mb (Stone, IAEA, INDC(NDS)-0833, 2021).", "The isomer shift is against CaSnO₃ or SnO₂, from the density at the nucleus by a straight line that is fitted to the measured shifts of 27 sites. How well it ranks similar crystals hasn't been tested.", "Spin–orbit coupling is left out, which can move the gradients at and beside Pt and Sn. In our tests it moved some heavy elements' by next to nothing, and Bi's in Bi₂Se₃ by over half."], "values": {"sites": {"Sn": {"isomer_shift_mm_per_s": 1.51, "quadrupole_splitting_mm_per_s": -0.31, "Vzz_1e21_V_per_m2": 3.76, "asymmetry": 0.13, "Vzz_axis": "along c"}}}, "structure": {"cell": {"a": 3.915, "b": 3.967, "c": 4.063}, "sites": [["Rh", "1a", 0, 0, 0], ["Pd", "1d", 0.5, 0, 0.5], ["Pt", "1g", 0, 0.5, 0.5], ["Sn", "1f", 0.5, 0.5, 0]], "relaxed_in": "r²SCAN", "starting_structure": "a calculated one from the Alexandria database"}, "ground_state": {"method": "r²SCAN", "program": "dft", "energy_above_hull_meV_per_atom": 39, "magnetic_order": "none"}, "notes_on_the_results": {"notes": ["By Löwdin's projections, Sn's valence shell holds 1.41 s and 2.57 p electrons, of which the p orbital along the axis of Vzz holds 0.86 electrons, and the two across it 0.86 each on average. These counts move charge from anions to cations, so they compare only between sites with like neighbours, and to about 0.03 electron. In our tests an imbalance of under 0.2 electron followed the gradient poorly. In a few test crystals an s electron was worth about +3.6 mm/s of shift, and a p electron −0.4."]}, "run_times": {"this_property": ["r²SCAN single point with electric field gradients, 2 runs (4 atoms): 16 s (6,300 k-points) and 37 s (15,876 k-points) on 16 vCPUs (AMD EPYC).", "r²SCAN single point (4 atoms, 3,168 k-points): 41 s on 4 vCPUs (AMD EPYC).", "Together these used 17 vCPU-minutes."]}}